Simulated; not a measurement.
{"formula": "BiNbO4", "space_group": "Pnna", "property": "quasiparticle band gap", "method": {"name": "G₀W₀ from r²SCAN, without phonons or spin–orbit coupling, but for the values that name the coupling", "program": "dft", "known_error": "In our tests on 47 oxides of early transition metals, G₀W₀ from r²SCAN was nearly always too wide: by 0.3 eV on average against ten band gaps, and by 1.2 against 37 edges of absorption. With Ti, V or Cr that is probably partly because our basis is incomplete."}, "notes": ["For the gap with spin–orbit coupling, each band edge is moved as the coupling moves it in r²SCAN.", "Excitons absorb light below this gap: by some tens of meV in a covalent semiconductor, by up to several tenths of an eV in an oxide, and by 1 to 4 eV where molecular ions or separate groups, such as NO₂⁻ or VO₄³⁻, hold them.", "The DFT code gives the quasiparticle levels, and our own scripts extrapolate them in plane waves and k-points and interpolate them onto a denser mesh of k-points.", "Coordinates of k are in the reciprocal axes of the conventional cell."], "values": {"band_gap_eV": 4.51, "gap_type": "indirect", "valence_top_at": "Γ", "conduction_bottom_at": "near k = (0.23, 0, 0)", "least_direct_gap_eV": 4.6, "least_direct_gap_at": "Γ", "numerical_error_eV": 0.08, "quasiparticle_weight_at_valence_top": 0.74, "quasiparticle_weight_at_conduction_bottom": 0.8, "gap_between_the_same_states_in_r²SCAN_eV": 3.47, "gap_between_the_same_states_with_bare_exchange_eV": 12.8, "band_gap_with_spin_orbit_eV": 4.32, "gap_type_with_spin_orbit": "indirect, but nearly direct", "least_direct_gap_with_spin_orbit_eV": 4.38}, "measured": ["Measured on BiNbO4 (P-1): band gap 3.36 eV (powder, diffuse reflectance).", "Measured: band gap 3.08 eV (powder, diffuse reflectance).", "Measured: optical gap 3.08 eV (at an unstated temperature, by diffuse reflectance, on a polycrystal).", "Measured on NbBiO4 (P-1): optical gap 3.36 eV (at an unstated temperature, by diffuse reflectance, on a polycrystal)."], "structure": {"cell": {"a": 5.71, "b": 11.728, "c": 5.016}, "sites": [["Bi", "4c", 0.25, 0, 0.2183], ["Nb", "4d", 0.6511, 0.25, 0.25], ["O", "8e", 0.0826, 0.0985, 0.914], ["O", "8e", 0.1429, 0.6943, 0.0041]], "relaxed_in": "r²SCAN", "starting_structure": "a measured one from the Crystallography Open Database"}, "ground_state": {"method": "r²SCAN", "program": "dft", "energy_above_hull_meV_per_atom": 0, "band_gap_eV": 3.47, "band_gap_with_spin_orbit_eV": 3.24, "magnetic_order": "none"}, "notes_on_the_results": {"notes": ["At their nearest, the two edges' k-points lie 0.25 Å⁻¹ apart.", "On 18 k-points, with the screening and the empty bands cut off at 100 eV, G₀W₀'s gap is an unconverged 4.17 eV. Extrapolating the mesh, from 8 and 18 points, changes that by 0.00 eV. Extrapolating the basis, by runs with harder PAW files and cutoffs of up to 260 eV on a coarser mesh, and by a remainder that is fitted to higher cutoffs in small cells, changes it by +0.35 eV. An edge lies between the mesh's points, where the correction is interpolated. The numerical error is about ±0.08 eV, mostly from the basis."]}, "run_times": {"this_property": ["G₀W₀@r²SCAN quasiparticle energies with their ground state, 4 runs (24 atoms): from 31 s (2 k-points, 867 bands, 100 eV screening cutoff) to 90 s (2 k-points, 1,737 bands, 165 eV screening cutoff) on 4 vCPUs (AMD EPYC), summing to 4.0 min.", "G₀W₀@r²SCAN quasiparticle energies with their ground state, 2 runs (24 atoms): 44 s (18 k-points, 867 bands, 100 eV screening cutoff) and 99 s (2 k-points, 3,318 bands, 260 eV screening cutoff) on 16 vCPUs.", "r²SCAN single point with band energies (24 atoms, 24 k-points, bands at 7 k-points): 9 s on 4 vCPUs (Intel Xeon 6975P-C).", "r²SCAN+SOC single point with band energies (24 atoms, 24 k-points, with a search for the band edges over many further k-points): 23 s on 16 vCPUs (AMD EPYC).", "Together these used 61 vCPU-minutes."]}}